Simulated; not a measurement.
{"formula": "BaZrO3", "space_group": "Pm-3m", "property": "point defect", "of": {"defect": "Cl on O's site"}, "method": {"name": "HSE06 supercell at one k-point, with the atoms held where r²SCAN left them after a search in PBEsol, and corrected for its size", "program": "VASP 6.6.1, with our DFT code for the band gap and the permittivities, and pydefect 0.10.1 for the correction", "known_error": "Twenty donors' levels were 0.13 eV from measured ones on average, but the eight deeper than 0.1 eV were 0.3 off and the worst 1.2."}, "notes": ["Charges from +1 to −1 were calculated, in a supercell of 60 atoms whose images lie 10.3 Å apart. There, at one mean-value k-point, away from Γ, VASP relaxed six defect structures with PBEsol, and then, with r²SCAN, the best at each charge that the defect held. A relaxation stops, often at its first step in the second functional, once it is predicted to gain under 4 meV more in the first or 8 meV in the second, and that gain is counted. One that runs out of steps may have up to 50 meV left. The size correction (after Kumagai and Oba) uses a static permittivity of 54.", "A DX centre isn't ruled out, since the search has missed that deep state of charge −1 in other such donors. Only the nearest neighbours are listed, so longer bonds may be left out.", "The remaining notes are on the crystal's structure and ground state.", "The gap in r²SCAN is typically 20 to 30% too narrow, by our tests."], "caution": "Some of these results are doubtful; see the notes after them.", "values": {"host_band_gap_eV": 4.69, "stable_charges": [1, 0], "further_charges_may_be_stable": true, "transition_levels": [{"charges": "+1/0", "above_valence_band_eV": 4.69, "below_conduction_band_eV": 0.0, "kind": "shallow donor"}]}, "structure": {"cell": {"a": 4.205}, "sites": [["Ba", "1a", 0, 0, 0], ["Zr", "1b", 0.5, 0.5, 0.5], ["O", "3c", 0, 0.5, 0.5]], "relaxed_in": "r²SCAN", "starting_structure": "a measured one from the Crystallography Open Database"}, "ground_state": {"method": "r²SCAN", "program": "our DFT code", "energy_above_hull_meV_per_atom": 0, "magnetic_order": "none"}, "notes_on_the_results": {"notes": ["VASP then ran HSE06 on two of the defect's structures and on the perfect cell, with the atoms held. Those are the states that were stable in r²SCAN or might become so, and the hybrid hasn't tested any other charge. The valence-band top is the perfect cell's highest level, moved by r²SCAN's step from its k-point to the true top, and the gap of 4.7 eV is HSE06's by our DFT code.", "As the Fermi level rises through the gap, the defect's charge goes from +1 to 0. (+1/0) is shallow: no deeper state of its electron was found, and a hydrogen-like model with a calculated band mass of 0.69 free-electron masses binds it by under 0.01 eV. No negative state was found to be stable in the gap.", "Counting from the valence-band top, the study from r²SCAN's energies, in the same gap, has (+1/0) shallow, under 0.01 eV from the conduction-band bottom by a hydrogen-like model.", "At a charge of +1, it has 2 Zr at 2.43 Å and 4 Ba at 3.08 to 3.10 Å, where O had 2 Zr at 2.10 Å and 4 Ba at 2.97 Å.", "In HSE06 some of the charge is in a band at a charge of 0, so that state is left out.", "These further numbers aren't settled. A state at a charge of 0 isn't counted, since some of the charge is in a band. If it is counted, then by HSE06's own states, at +1 and 0, (+1/0) lies 0.24 eV inside the conduction band. The energy of so spread an electron depends on the cell. At its one k-point, the perfect crystal's lowest empty level lies 0.48 eV above the conduction-band bottom, and the electron gains up to 0.15 eV by exchange with itself.", "A shallow level's depth isn't the hybrid's own, since the model takes its mass and permittivity from the study in r²SCAN. HSE06 often makes so wide a gap too narrow, by a few tenths of an eV or, in the widest, by over 2 eV, so levels may lie further from one edge or both than is given, and one just inside the true gap may be missed."]}, "run_times": {"this_property": ["Our DFT code, r²SCAN single point (5 atoms, 128 k-points): 2 s on 4 vCPUs (AMD EPYC).", "Our DFT code, HSE06 single point with band energies (5 atoms, 5×5×5 k-mesh, bands at 1 k-point): 8 s on 16 vCPUs (AMD EPYC).", "Our DFT code, r²SCAN single point with band energies (5 atoms, 256 k-points, bands at 4 k-points): 4 s on 4 vCPUs (AMD EPYC).", "Our DFT code, r²SCAN DFPT Γ-point phonons, permittivity and Born charges with their ground state (5 atoms, 128 k-points, 128-point k-mesh for the density and further k-points of its own for the field's response): 17 s on 4 vCPUs (AMD EPYC).", "pydefect, finite-size charge corrections, 7 runs: 2 to 3 s each on 4 vCPUs (AMD EPYC), summing to 16 s.", "Its runs, timed or not, include those on the perfect crystal, and the semilocal search for the defect's structures."]}}